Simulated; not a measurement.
{"material": "amorphous SiO₂/largely crystalline HfO₂ with an oxide layer of 50% Al and 50% Bi", "family": "dipole layers between amorphous silica and largely crystalline hafnia", "design": {"dopant": "Bi", "codopant": "Al", "share": 50}, "added_cations_1e14_per_cm2": {"Al": 3.63, "Bi": 3.63}, "method": "Learned potentials made this structure. NEP89 quenched the two films, and PET-MAD relaxed them, and then, with every mass set to 25 u, melted the middle of the stack at 5000 K, held it at 3200 K for 4.5 ps, cooled it to 1400 K in 9 ps and then to 100 K, and relaxed it. r²SCAN at 500 eV (PAW, Γ point, dipole correction) then relaxed it for up to 12 steps, towards 0.12 eV/Å. Atoms tagged 0 stayed where the potentials put them, and those tagged 2 moved as one body. The undoped stacks' and crystalline oxides' values were calculated beforehand in the DFT code, with the same PAW files. A threshold shift is the vacuum step of a blank, which is the same stack with a layer of HfO₂, less this stack's.", "check_against_measurements": "This method missed its check: for six elements, differences between mean shifts were 0.32 V off, where 0.25 was allowed and predicting no change gives 0.44. That supports a large change's direction, and not its size. The other quantities are unchecked. Measured with Al alone, in other stacks: +40 mV for each 10¹⁴/cm² (Suarez-Segovia et al., IEEE Electron Device Letters), and +0.12 V for 0.56 nm of its oxide (Zheng et al., IEEE Transactions on Electron Devices, 2022). No measured shift was compared for Bi.", "limits": "There is no silicon channel, gate metal or fixed charge, and the layer was put at the interface by hand. The potentials have no explicit long-range electrostatics. PET-MAD's energies favour large dipoles more than r²SCAN's do, so it probably exaggerates differences between layers. The slab's free faces can set its gap. The melt's height is fixed by an assumed volume for each oxide, which the added thickness mostly repeats.", "note": "This is one small glass. Its step scatters from glass to glass by 0.6 to 1.2 V, depending on the layer, so only the mean of many is a prediction. A state's shares are as the DFT code divides it among the atoms, and another division would give other shares.", "zero_of_the_shifts": "The blank only adds HfO₂ to HfO₂, which should shift nothing, yet its vacuum step lies 0.26 ± 0.05 V from that of the stack with no layer, for an unknown cause. So the zero of these shifts is unsure by about that much, and those from the blank were mostly more negative than the measured ones.", "threshold_shift_of_all_cells_V": {"mean": -0.333, "standard_error": 0.073, "cells": 126, "mean_from_the_stack_with_no_layer": -0.07}, "r2SCAN": {"vacuum_step_hafnia_less_silica_eV": -1.692, "slab_gap_eV": 3.675, "highest_filled_state_shares": {"O": 0.95, "Si": 0.0, "Hf": 0.05, "Bi": 0.0, "Al": 0.0}, "lowest_empty_state_shares": {"O": 0.43, "Si": 0.02, "Hf": 0.03, "Bi": 0.51, "Al": 0.01}, "threshold_shift_V": 0.075, "largest_force_left_eV_per_angstrom": 0.082, "dopants": {"Al": {"effective_coordination_number": 4.11, "oxygen_bond_angstrom": 1.771, "share_of_its_oxygens_on_Si": 0.5, "share_of_its_oxygens_on_Hf": 0.33}, "Bi": {"effective_coordination_number": 3.22, "oxygen_bond_angstrom": 2.158, "share_of_its_oxygens_on_Si": 0.46, "share_of_its_oxygens_on_Hf": 0.38}}, "Si_O_Si_bridges": 40, "oxygens_on_one_Si": 16, "O_O_bonds": 0}, "structure_from_the_learned_potentials": {"cell_angstrom": [10.5, 10.5, 29.0], "elements": "O O O O Si O Si O O O O O Si O O Si Si Si O Si Si O O O Si O Si O O Si O O O Si O O O O O Si Si O O Si O O O O O Si Si O O O O O O Si Si O Si O O O Si Si O O Si O O Si O O Hf Hf O O O O O O O O O Hf Hf O Hf O Hf Hf Hf Hf O O Hf O Hf O O O O O O O O Hf Hf O Hf Hf Hf O O O Hf O O O O O O Hf O Hf O O O O O O Hf Hf O O O Hf O O O O Hf Hf O O O O Bi Al O Bi Al O O O O O Bi O Al Bi Al O", "tags": "10110000110111101011100100001110110111110001000101110100000011100101001011211212112221121211122221221211121222221122222121121111121221211112221211111111111111111111", "positions_angstrom": [[4.1, 6.305, 12.987], [8.443, 6.073, 7.77], [8.649, 5.769, 12.773], [5.269, 10.486, 12.056], [9.724, 2.888, 8.251], [2.887, 0.908, 7.956], [4.263, 3.494, 6.924], [10.034, 6.24, 5.76], [0.64, 9.415, 10.129], [2.947, 3.237, 12.638], [4.219, 4.968, 6.257], [10.139, 6.549, 10.125], [3.532, 1.81, 9.184], [4.902, 6.746, 10.446], [0.887, 6.797, 12.575], [7.697, 0.242, 5.781], [2.492, 3.668, 11.155], [8.454, 5.959, 6.137], [7.289, 1.291, 11.189], [2.965, 4.657, 17.908], [7.841, 4.822, 11.734], [3.634, 6.554, 8.119], [2.22, 6.694, 5.954], [9.566, 0.053, 18.374], [1.938, 1.7, 6.869], [7.77, 4.581, 5.547], [6.352, 8.117, 6.041], [4.83, 7.526, 5.896], [7.889, 5.347, 10.193], [6.003, 0.419, 10.694], [8.591, 3.373, 11.763], [3.028, 2.708, 6.168], [8.905, 8.772, 8.889], [9.112, 5.654, 9.197], [8.655, 2.882, 7.064], [9.032, 2.027, 9.405], [6.238, 4.877, 12.048], [3.49, 4.701, 10.381], [2.444, 2.262, 10.316], [8.752, 1.95, 10.99], [7.491, 9.409, 8.424], [9.236, 10.458, 5.338], [0.541, 7.594, 7.855], [0.045, 10.038, 11.543], [6.641, 9.567, 5.309], [3.904, 3.24, 8.516], [10.012, 4.357, 8.886], [6.631, 9.781, 9.735], [6.643, 8.289, 7.624], [3.573, 6.191, 9.721], [10.321, 1.624, 15.227], [1.166, 9.882, 12.756], [7.672, 0.173, 7.415], [9.216, 9.24, 11.977], [0.144, 10.117, 7.622], [0.609, 8.67, 5.454], [5.844, 3.1, 6.753], [0.024, 8.908, 8.703], [0.727, 7.261, 6.255], [7.322, 1.73, 5.229], [0.921, 6.174, 11.052], [1.104, 4.553, 11.21], [2.219, 6.887, 10.342], [1.306, 0.767, 5.697], [0.179, 10.134, 5.992], [5.395, 6.285, 11.956], [0.671, 2.4, 7.67], [0.464, 2.956, 14.577], [3.73, 6.478, 6.521], [7.495, 7.1, 5.495], [4.868, 1.16, 9.788], [7.357, 3.101, 6.135], [7.198, 1.867, 19.799], [1.116, 0.634, 15.685], [7.407, 7.104, 23.343], [0.836, 3.441, 19.526], [2.841, 7.733, 18.914], [8.555, 1.854, 23.771], [0.418, 7.067, 17.876], [8.881, 3.605, 21.958], [9.671, 3.692, 18.413], [0.155, 8.685, 20.14], [3.304, 5.35, 23.768], [0.907, 3.601, 21.765], [0.868, 8.853, 23.723], [0.667, 0.03, 19.566], [5.342, 2.452, 16.254], [8.556, 8.852, 23.771], [5.896, 3.608, 19.54], [6.155, 3.606, 21.758], [2.123, 7.815, 17.1], [2.535, 1.276, 17.309], [1.297, 6.956, 19.8], [7.407, 3.604, 23.344], [3.31, 8.857, 23.767], [6.114, 8.855, 23.712], [4.746, 8.856, 22.238], [6.822, 3.048, 17.614], [9.998, 8.854, 22.249], [3.309, 1.854, 23.767], [7.04, 0.063, 17.93], [3.626, 3.604, 21.95], [5.538, 6.752, 17.701], [7.149, 9.557, 14.046], [5.322, 8.916, 19.976], [3.631, 7.104, 21.958], [1.922, 1.648, 19.231], [4.746, 1.856, 22.237], [7.41, 0.103, 23.344], [0.865, 1.855, 23.726], [9.998, 1.855, 22.25], [2.16, 3.602, 23.348], [5.743, 0.369, 19.457], [3.333, 2.289, 15.658], [8.879, 7.107, 21.953], [6.11, 5.355, 23.715], [2.16, 7.104, 23.348], [6.157, 7.102, 21.756], [0.909, 7.107, 21.764], [4.46, 0.964, 17.705], [3.63, 0.107, 21.951], [2.268, 5.056, 19.365], [8.036, 7.621, 18.84], [2.164, 0.104, 23.349], [1.882, 3.435, 17.558], [6.08, 7.015, 19.55], [5.421, 4.236, 15.408], [10.077, 1.818, 20.095], [4.726, 1.976, 20.149], [0.862, 5.358, 23.716], [1.995, 8.47, 15.059], [8.552, 5.357, 23.767], [4.743, 5.354, 22.24], [6.451, 5.579, 16.402], [6.114, 1.857, 23.711], [5.866, 1.336, 14.798], [10.34, 5.433, 20.111], [9.033, 5.726, 18.472], [6.779, 7.004, 15.183], [8.882, 0.104, 21.958], [0.908, 0.103, 21.768], [6.157, 0.103, 21.758], [8.552, 1.945, 18.294], [9.994, 5.357, 22.243], [2.809, 5.894, 16.851], [7.346, 5.174, 19.338], [1.811, 9.9, 17.881], [6.352, 7.487, 12.394], [3.089, 8.234, 13.007], [0.769, 9.728, 14.515], [4.978, 5.395, 20.18], [9.999, 6.34, 14.18], [8.784, 9.599, 13.593], [9.718, 0.464, 14.217], [10.054, 1.107, 11.486], [8.459, 5.54, 16.63], [4.43, 3.956, 18.001], [9.822, 8.493, 14.574], [2.432, 3.852, 14.542], [4.718, 9.031, 14.244], [6.205, 8.044, 13.997], [8.385, 9.104, 17.334], [5.657, 0.025, 13.747], [9.241, 1.854, 16.377]]}, "structure_after_r2SCAN": {"cell_angstrom": [10.5, 10.5, 29.0], "elements": "O O O O Si O Si O O O O O Si O O Si Si Si O Si Si O O O Si O Si O O Si O O O Si O O O O O Si Si O O Si O O O O O Si Si O O O O O O Si Si O Si O O O Si Si O O Si O O Si O O Hf Hf O O O O O O O O O Hf Hf O Hf O Hf Hf Hf Hf O O Hf O Hf O O O O O O O O Hf Hf O Hf Hf Hf O O O Hf O O O O O O Hf O Hf O O O O O O Hf Hf O O O Hf O O O O Hf Hf O O O O Bi Al O Bi Al O O O O O Bi O Al Bi Al O", "tags": "10110000110111101011100100001110110111110001000101110100000011100101001011211212112221121211122221221211121222221122222121121111121221211112221211111111111111111111", "positions_angstrom": [[4.036, 6.286, 12.974], [8.443, 6.073, 7.77], [8.572, 5.74, 12.767], [5.202, 10.41, 11.988], [9.724, 2.888, 8.251], [2.887, 0.908, 7.956], [4.263, 3.494, 6.924], [10.034, 6.24, 5.76], [0.66, 9.41, 10.114], [2.928, 3.186, 12.583], [4.219, 4.968, 6.257], [10.095, 6.541, 10.132], [3.522, 1.813, 9.174], [4.849, 6.746, 10.452], [0.843, 6.756, 12.568], [7.697, 0.242, 5.781], [2.455, 3.651, 11.117], [8.454, 5.959, 6.137], [7.267, 1.236, 11.195], [2.821, 4.552, 17.766], [7.78, 4.789, 11.715], [3.634, 6.554, 8.119], [2.22, 6.694, 5.954], [9.439, -0.065, 18.157], [1.938, 1.7, 6.869], [7.77, 4.581, 5.547], [6.352, 8.117, 6.041], [4.83, 7.526, 5.896], [7.854, 5.307, 10.175], [5.972, 0.395, 10.669], [8.528, 3.342, 11.756], [3.028, 2.708, 6.168], [8.905, 8.786, 8.901], [9.087, 5.637, 9.197], [8.655, 2.882, 7.064], [9.0, 2.035, 9.395], [6.175, 4.847, 12.017], [3.45, 4.691, 10.358], [2.4, 2.254, 10.27], [8.714, 1.929, 10.975], [7.491, 9.409, 8.424], [9.236, 10.458, 5.338], [0.541, 7.594, 7.855], [0.008, 10.027, 11.5], [6.641, 9.567, 5.309], [3.904, 3.24, 8.516], [10.012, 4.357, 8.886], [6.594, 9.765, 9.709], [6.643, 8.289, 7.624], [3.536, 6.185, 9.71], [10.194, 1.588, 15.084], [1.121, 9.858, 12.711], [7.672, 0.173, 7.415], [9.178, 9.209, 11.887], [0.144, 10.117, 7.622], [0.609, 8.67, 5.454], [5.844, 3.1, 6.753], [0.024, 8.908, 8.703], [0.727, 7.261, 6.255], [7.322, 1.73, 5.229], [0.881, 6.15, 11.043], [1.066, 4.53, 11.202], [2.173, 6.867, 10.328], [1.306, 0.767, 5.697], [0.179, 10.134, 5.992], [5.335, 6.257, 11.95], [0.671, 2.4, 7.67], [0.343, 2.916, 14.434], [3.73, 6.478, 6.521], [7.495, 7.1, 5.495], [4.862, 1.187, 9.785], [7.357, 3.101, 6.135], [7.059, 1.754, 19.607], [0.983, 0.601, 15.581], [7.281, 6.981, 23.174], [0.697, 3.321, 19.365], [2.712, 7.632, 18.784], [8.429, 1.732, 23.602], [0.302, 6.976, 17.716], [8.755, 3.483, 21.789], [9.536, 3.587, 18.266], [0.007, 8.571, 19.97], [3.178, 5.228, 23.599], [0.781, 3.479, 21.596], [0.742, 8.731, 23.554], [0.518, -0.095, 19.378], [5.219, 2.4, 16.099], [8.43, 8.73, 23.602], [5.754, 3.499, 19.374], [6.03, 3.484, 21.589], [2.024, 7.727, 16.965], [2.423, 1.185, 17.169], [1.165, 6.842, 19.644], [7.281, 3.481, 23.175], [3.184, 8.735, 23.598], [5.988, 8.733, 23.543], [4.62, 8.734, 22.068], [6.696, 2.991, 17.446], [9.872, 8.732, 22.08], [3.184, 1.732, 23.598], [6.906, -0.052, 17.743], [3.5, 3.481, 21.781], [5.352, 6.613, 17.558], [7.073, 9.512, 14.01], [5.195, 8.806, 19.805], [3.505, 6.982, 21.789], [1.778, 1.532, 19.079], [4.62, 1.733, 22.068], [7.284, -0.02, 23.175], [0.74, 1.733, 23.556], [9.872, 1.732, 22.081], [2.034, 3.48, 23.179], [5.601, 0.254, 19.264], [3.218, 2.212, 15.52], [8.753, 6.985, 21.784], [5.984, 5.232, 23.546], [2.034, 6.981, 23.179], [6.031, 6.98, 21.587], [0.783, 6.984, 21.595], [4.35, 0.865, 17.538], [3.504, -0.016, 21.782], [2.131, 4.943, 19.222], [7.888, 7.518, 18.651], [2.039, -0.019, 23.18], [1.74, 3.328, 17.413], [5.943, 6.903, 19.379], [5.294, 4.192, 15.27], [9.934, 1.692, 19.917], [4.598, 1.858, 19.978], [0.736, 5.236, 23.547], [1.908, 8.427, 14.956], [8.426, 5.234, 23.598], [4.618, 5.231, 22.07], [6.354, 5.472, 16.3], [5.988, 1.734, 23.542], [5.808, 1.331, 14.647], [10.205, 5.323, 19.945], [8.916, 5.627, 18.308], [6.699, 6.998, 15.197], [8.757, -0.019, 21.789], [0.782, -0.02, 21.599], [6.032, -0.019, 21.589], [8.43, 1.836, 18.125], [9.868, 5.235, 22.074], [2.664, 5.783, 16.705], [7.204, 5.081, 19.128], [1.698, 9.794, 17.722], [6.303, 7.446, 12.4], [3.023, 8.215, 12.926], [0.663, 9.675, 14.44], [4.851, 5.273, 20.015], [9.941, 6.256, 14.164], [8.691, 9.524, 13.492], [9.615, 0.397, 14.102], [10.026, 1.094, 11.454], [8.395, 5.436, 16.452], [4.275, 3.827, 17.853], [9.726, 8.426, 14.495], [2.323, 3.804, 14.446], [4.631, 9.008, 14.202], [6.111, 8.008, 13.993], [8.228, 8.98, 17.121], [5.589, -0.027, 13.67], [9.091, 1.822, 16.208]]}, "run_times": ["melt and quench of 2 cells with the learned potential PET-MAD, 64 runs (164 atoms): 3,528 to 5,524 s each on 4 vCPUs (AMD EPYC).", "r²SCAN relaxation, 128 runs (164 atoms): 132 to 892 s each on 16 vCPUs (AMD EPYC, Intel Xeon).", "HSE06 single point, 4 runs (164 atoms): 434 to 742 s each on 16 vCPUs (AMD EPYC, Intel Xeon)."]}